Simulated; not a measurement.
{"formula": "Pd2ZnIn", "space_group": "P4/mmm", "property": "plasma frequency and Fermi velocity", "method": {"name": "r²SCAN", "program": "The DFT code and BoltzTraP2 26.3.1", "known_error": "In our tests on 28 metals, its plasma frequencies missed the measured ones by 13% in the median and were mostly too high, most of all in the magnets Fe and FeSn, at 1.7 and 2.6 times the measured."}, "notes": ["BoltzTraP2 interpolated the bands from 288 irreducible k-points. The sums over the Fermi surface are at 300 K, without spin–orbit coupling. The plasma frequency is Drude's, unscreened. All electrons are taken to have one mean free path λ, which isn't calculated. Correlations that make electrons heavier are left out."], "structure": {"cell": {"a": 3.065, "c": 6.676}, "sites": [["Pd", "2g", 0, 0, 0.2274], ["Zn", "1c", 0.5, 0.5, 0], ["In", "1d", 0.5, 0.5, 0.5]], "relaxed_in": "r²SCAN", "starting_structure": "a calculated one from the Alexandria database"}, "values": {"plasma_frequency_eV": 7.0, "rms_fermi_velocity_1e5_m_per_s": 8.83, "resistivity_times_mean_free_path_1e-16_ohm_m2": 9.4, "lowest_plasma_frequency_eV": 6.69, "highest_plasma_frequency_eV": 7.58, "resistivity_times_mean_free_path_along_best_axis_1e-16_ohm_m2": 9.3, "resistivity_times_mean_free_path_along_worst_axis_1e-16_ohm_m2": 9.6}, "ground_state": {"method": "r²SCAN", "program": "dft", "energy_above_hull_meV_per_atom": 30, "magnetic_order": "none"}, "notes_on_the_results": {"notes": ["The plasma frequency is 6.69 eV in the ab plane and 7.58 along c, with a root mean square of 7.00. On their own k-mesh, these sums have 0.38 states per eV and atom at the Fermi level.", "The resistivity times λ is 9.30 × 10⁻¹⁶ Ω m² in the ab plane and 9.60 along c, with a harmonic mean of 9.40."]}, "run_times": {"this_property": ["r²SCAN single point with band energies, 3 runs (4 atoms, 648 k-points): from 10 s (bands at 288 k-points) to 15 s (bands at 320 k-points) on 4 vCPUs, summing to 38 s.", "BoltzTraP2, band interpolation and Boltzmann transport, 2 runs (4 atoms, 4 bands): 7 s (126 irreducible k-points) and 8 s (288 irreducible k-points) on 4 vCPUs (AMD EPYC).", "Together these used 3.5 vCPU-minutes."]}}